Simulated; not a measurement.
{"formula": "La5ON4", "space_group": "Immm", "property": "relaxed structure and formation energy", "method": {"name": "r²SCAN", "program": "dft", "known_error": "On compounds other than oxides and halides in our tests, it missed measured formation enthalpies by 0.06 eV per atom and volumes by 1.6% on average. Its competing phases and elements may have used one too. Put on one zero, their energies agreed within 0.13 meV per atom in nine of ten, but about one magnetic run in fifty ended in another state."}, "notes": ["A learned potential took the relaxation's first steps, and DFT finished it. No distortion of lower symmetry was looked for, except any that an order of spins or orbitals brings, so the crystal may be unstable against one.", "The hull is built from a list of measured and predicted phases of these elements, in the same method. Most of those were relaxed by a learned potential and then loosely by DFT, which in a few left the potential's cell as it was.", "The states at the Fermi level are averaged over about 0.1 eV.", "A label such as La1 counts that element's sites, in the structure's order.", "The formation energy is relative to double hcp La, O₂ molecules and N₂ molecules.", "Our list of phases has no other structure of this formula, so none was compared."], "values": {"formation_energy_eV_per_atom": -1.888, "energy_above_hull_meV_per_atom": 2, "cohesive_energy_eV_per_atom": 6.05, "band_gap_eV": 0.0, "states_at_fermi_level_per_eV_per_atom": 0.18, "unenhanced_sommerfeld_coefficient_mJ_per_K2_per_mol_of_atoms": 0.42, "density_g_per_cm3": 6.95, "volume_Å3_per_atom": 18.3, "magnetic_order": "none", "dimensions_of_bonding": 3, "is_polar": false, "nearest_neighbours_Å": {"La–N": 2.54, "La–O": 2.63}, "neighbours": {"La1": "4 N at 2.61 Å and 2 O at 2.63 Å [LaN₄O₂ octahedron]", "La2": "6 N (2 at 2.63, 2 at 2.66 and 2 at 2.70 Å) [LaN₆ octahedron]", "La3": "4 N (2 at 2.54 and 2 at 2.63 Å) and 2 O at 2.67 Å [LaN₄O₂ octahedron]", "O": "6 La (2 at 2.63 and 4 at 2.67 Å)", "N1": "6 La (2 at 2.61, 2 at 2.63 and 2 at 2.66 Å)", "N2": "6 La (2 at 2.54, 2 at 2.63 and 2 at 2.70 Å)"}, "shortest_distances_of_other_pairs_Å": {"La–La": 3.68}, "lowest_mixture_of_other_formulas": [{"formula": "La6ON5", "space_group": "C2/m", "share_of_atoms": 0.6, "formation_energy_eV_per_atom": -1.834, "structure_is_from": "Alexandria"}, {"formula": "La4ON3", "space_group": "Cmmm", "share_of_atoms": 0.4, "formation_energy_eV_per_atom": -1.973, "structure_is_from": "Alexandria"}], "energy_above_that_mixture_meV_per_atom": 2}, "structure": {"cell": {"a": 3.726, "b": 5.265, "c": 18.659}, "sites": [["La", "2a", 0, 0, 0], ["La", "4i", 0, 0, 0.1998], ["La", "4i", 0, 0, 0.3973], ["O", "2d", 0.5, 0, 0.5], ["N", "4j", 0.5, 0, 0.0979], ["N", "4j", 0.5, 0, 0.3045]], "relaxed_in": "r²SCAN", "before_relaxation": {"source": "a calculated one from the Alexandria database", "space_group": "Immm", "cell": {"a": 3.731, "b": 5.275, "c": 18.663}, "sites": [["La", "2a", 0, 0, 0], ["La", "4i", 0, 0, 0.1998], ["La", "4i", 0, 0, 0.3972], ["O", "2d", 0.5, 0, 0.5], ["N", "4j", 0.5, 0, 0.098], ["N", "4j", 0.5, 0, 0.3046]]}}, "notes_on_the_results": {"notes": ["Through their 2 O and 4 N, La1 and La3 each share edges with 12 La, and corners with 6 La (La–O/N–La 176 to 180°). Through its 6 N, La2 shares edges with 12 La, and corners with 6 La (La–N–La 176 to 179°).", "The relaxed crystal is itself among the listed phases, one from Alexandria.", "No lower state came from starting with parallel spins."]}, "run_times": {"relaxation_and_ground_state": ["The learned potential PET-MAD, first guess at the structure, which DFT may not use (10 atoms): 13 s on 4 vCPUs (Intel Xeon).", "r²SCAN single point, 5 runs (10 atoms): from 13 s (64 k-points, spin-polarised) to 24 s (480 k-points) on 4 vCPUs (AMD EPYC), summing to 93 s.", "r²SCAN relaxation, 2 runs (10 atoms): 12 s (240 k-points, 5 steps) and 15 s (480 k-points, 4 steps) on 16 vCPUs (AMD EPYC).", "r²SCAN single point with band energies (10 atoms, 288 k-points, bands at 216 k-points): 11 s on 16 vCPUs (AMD EPYC).", "Together these used 17 vCPU-minutes."]}}